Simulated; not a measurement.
{"formula": "LaCe2UO8", "space_group": "Pmmm", "property": "orbital make-up of the electronic states", "method": {"name": "r²SCAN+U (U = 1 eV on Ce and 1 eV on uranium), with Löwdin's projections of the states", "program": "dft", "known_error": "We haven't tested it with a U on an f shell, and without a U another choice of orbitals often changes a share by 10 to 60% of itself, and typically moves a centre by 0.1 eV, or by 0.3 for an early metal's d and 0.7 for a metal's p."}, "notes": ["The DFT code projects the states on free atoms' orbitals, made orthogonal by Löwdin's method, and our own script averages over energy, so counts and shares are approximate.", "A shell's centre is the mean energy of the middle 80% of its filled states, over all its element's atoms, and its marks are the means around their 10% and 90% points. Its count includes its share of the bonds, so a formally empty shell has one too.", "What a shell has below the lowest energy that is counted, as in the 2s bands of N, O and F, is left out, so its count can be short.", "Energies are from the valence-band top, and states are counted down to −12 eV. A shell may have gaps between its marks, so its centre is a mean and needn't be a level. Weight in a distant band can pull a mark far out, and the centre too.", "The U lowers the filled states of the shell that it acts on and raises the empty ones, so these figures depend on its size.", "In reality the 5f states of U are much changed by spin–orbit coupling and by correlation, which are left out, so their figures are only a rough guide.", "The shares of the highest filled and the lowest empty state are means over any states that are degenerate with them. Those within 0.3 eV can differ, since a flatter band nearby can outweigh that state.", "The rest of the states lies in shells that aren't named, such as most elements' outer s, or in no orbital, as between the atoms. Most metals' empty p shells aren't projected on, so their neighbours' counts and shares take in part of that weight.", "The d shells of La, Ce and U are wide enough to take in part of the neighbours' states, so their weight in the filled states can be too high.", "The f shell of La is empty in the free atom, so its count is mixed in from other states, and its weight in the filled states depends much on the projection.", "These states are calculated without spin–orbit coupling, which would split Ce 4f.", "The remaining notes are on the crystal's structure and ground state.", "The ground state's moments on uranium are the spins alone, without the orbital moments that spin–orbit coupling brings. The real moments on uranium, and their order, may be quite different, or they may vanish.", "In our tests on UO₂, CeO₂ and CeF₃, the gap in r²SCAN+U was about 1 to 3 eV too narrow (against the measured gaps in Chen and Kaltsoyannis, J. Phys. Chem. C 126, 11426, 2022; Lukens et al., Chemical Science, 2023; and Itoh et al., Journal of Luminescence, 2009).", "With spin–orbit coupling a gap in r²SCAN+U is usually too narrow, so it needn't be nearer the real one than the gap without.", "r²SCAN+U can choose the wrong magnetic order, or give one to a crystal that really has none."], "caution": "The crystal's structure or ground state is in some doubt; see the notes after the results.", "values": {"filled_shells": {"La 5d": {"electrons_per_atom": 1.1, "centre_eV": -3.58, "lower_mark_eV": -4.7, "upper_mark_eV": -2.2}, "La 4f": {"electrons_per_atom": 0.2, "centre_eV": -2.42, "lower_mark_eV": -3.8, "upper_mark_eV": -1.7}, "Ce 5d": {"electrons_per_atom": 1.3, "centre_eV": -3.95, "lower_mark_eV": -5.0, "upper_mark_eV": -2.4}, "Ce 4f": {"electrons_per_atom": 0.8, "centre_eV": -2.39, "lower_mark_eV": -3.7, "upper_mark_eV": -1.6}, "U 6d": {"electrons_per_atom": 1.5, "centre_eV": -4.42, "lower_mark_eV": -5.2, "upper_mark_eV": -2.9}, "U 5f": {"electrons_per_atom": 2.5, "centre_eV": -1.96, "lower_mark_eV": -3.9, "upper_mark_eV": 0.0}, "O 2p": {"electrons_per_atom": 4.6, "centre_eV": -3.06, "lower_mark_eV": -4.7, "upper_mark_eV": -1.8}}, "shares_within_0.3_eV_of_the_valence_band_top_percent": {"U 5f": 77, "O 2p": 17, "Ce 4f": 4, "Ce 5d": 1, "the rest": 2}, "shares_within_0.3_eV_of_the_conduction_band_bottom_percent": {"Ce 4f": 94, "U 5f": 3, "O 2p": 2}, "shares_of_the_highest_filled_state_percent": {"U 5f": 75, "O 2p": 21, "Ce 4f": 2, "the rest": 2}, "shares_of_the_lowest_empty_state_percent": {"Ce 4f": 97, "La 5d": 1, "U 6d": 1}}, "structure": {"cell": {"a": 3.989, "b": 5.463, "c": 7.564}, "sites": [["La", "1a", 0, 0, 0], ["Ce", "2t", 0.5, 0.5, 0.252], ["U", "1c", 0, 0, 0.5], ["O", "2o", 0.5, 0.2649, 0], ["O", "2p", 0.5, 0.2388, 0.5], ["O", "4u", 0, 0.2504, 0.2734]], "relaxed_in": "r²SCAN+U (U = 1 eV on Ce and 1 eV on uranium)", "starting_structure": "a calculated one from the Alexandria database"}, "ground_state": {"method": "r²SCAN+U", "program": "dft", "energy_above_hull_meV_per_atom": 22, "magnetic_order": "antiferromagnetic"}, "notes_on_the_results": {"notes": ["The remaining notes are on the crystal's structure and ground state.", "The electrons with a U may settle in several states, and this is the lowest that a search found in this cell."]}, "run_times": {"this_property": ["r²SCAN+U single point with density of states (24 atoms, 100 k-points, 648-point k-mesh for the density of states, spin-polarised): 1.9 min on 16 vCPUs (Intel Xeon)."]}}